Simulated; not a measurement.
{"formula": "Sr2Ag2NiO2Se2", "space_group": "I4/mmm", "property": "surface energy and band edges", "of": {"face": "(0 0 1)", "termination": "half a plane of Ag, with Se at 1.86 Å beneath it as cut"}, "method": {"name": "r²SCAN on a slab, with HSE06 for the band edges that are marked so", "program": "dft", "known_error": "Magnets with a gap are untested, and on ten faces of other crystals ionisation energies were on average 0.8 eV too low in r²SCAN and 0.4 eV off in HSE06, and up to 1.7 and 1.1 too low."}, "notes": ["The slab was started in the crystal's magnetic order, and no other was tried at the face.", "The band edges are the crystal's own, and leave out the face's states in the gap.", "The moments are sizes, for each element's outermost atoms, however deep those lie. Each is within a sphere whose radius is about 0.4 of its atom's shortest bond, so a change in that bond at the face changes the value by that alone.", "The cut leaves half of one plane on each side, and a face that ends in a whole plane can have very different values.", "The cut breaks 23.8 Ag–Se (2.77 Å) bonds per nm², besides 11.9 Ag–Ag (2.90 Å) contacts, for the two new faces together.", "The slab's atoms weren't shaken in DFT, so any distortion that orders the orbitals at the face may have been missed. In our tests with a U on six faces whose ions have a choice of orbitals, shaking lowered two surface energies, by 12 and 23%.", "The slab is bare and stoichiometric. A learned potential (PET-OMat) chose its cut and starting positions, from which r²SCAN relaxed it, with its middle held. A reconstruction may have been missed.", "The remaining notes are on the crystal's structure and ground state.", "r²SCAN can choose the wrong magnetic order, or give one to a crystal that really has none."], "caution": "Some of these results are doubtful; see the notes after them.", "structure": {"cell": {"a": 4.102, "c": 19.357}, "sites": [["Ag", "4d", 0, 0.5, 0.25], ["Sr", "4e", 0, 0, 0.4187], ["Ni", "2a", 0, 0, 0], ["O", "4c", 0, 0.5, 0], ["Se", "4e", 0, 0, 0.1537]], "relaxed_in": "r²SCAN", "starting_structure": "a calculated one from the Open Quantum Materials Database", "slab": {"atoms": 54, "thickness_A": 29.0, "surface_cell": {"a": 5.8, "b": 5.8, "gamma": 90.0}}}, "values": {"surface_energy_J_per_m2": 0.83, "ionisation_energy_eV": 5.35, "electron_affinity_eV": 4.7, "ionisation_energy_hse06_eV": 5.96, "electron_affinity_hse06_eV": 4.26, "gap_at_face_eV": 0.55, "filled_surface_states_above_valence_top_eV": 0.11, "tensile_surface_stress_averaged_over_directions_N_per_m": 0.0, "outer_atoms_move_out_from_slab_middle_A": {"Ag": -0.72}, "moment_within_spheres_of_topmost_atoms_μB": {"Ni": 1.5}, "their_moment_within_spheres_in_the_crystal_μB": {"Ni": 1.52}}, "ground_state": {"method": "r²SCAN", "program": "dft", "energy_above_hull_meV_per_atom": 22, "magnetic_order": "antiferromagnetic"}, "notes_on_the_results": {"notes": ["Relaxing moves Se atoms by up to 1.1 Å, so the values are of a face that has rearranged, and may no longer end as it was cut.", "Another cut of this face, which the learned potential puts about as low or lower, wasn't calculated to the end or failed a check.", "The remaining notes are on the crystal's structure and ground state.", "Without a U, the gap in r²SCAN of a compound with moments on an open d shell can be several times too narrow."]}, "run_times": {"this_property": ["The learned potential PET-OMat, first guess at the structure, which DFT may not use (18 atoms): 17 s on 4 vCPUs (Intel Xeon).", "The learned potential PET-OMat, screening and relaxations of candidate slabs, 4 runs: from 48 s (at most 96 atoms, 1 face) to 4.0 min (at most 96 atoms, 11 faces) on 16 vCPUs, summing to 6.9 min.", "r²SCAN single point, 26 runs (spin-polarised): from 20 s (18 atoms, 100 k-points) to 42 min (90 atoms, 42 k-points, cell with vacuum) on 16 vCPUs (AMD EPYC), summing to 2.5 h.", "r²SCAN relaxation in a fixed cell, 11 runs (spin-polarised, cell with vacuum): from 63 s (36 atoms, 16 k-points, 6 steps) to 8.1 min (90 atoms, 9 k-points, 6 steps) on 16 vCPUs (AMD EPYC), summing to 38 min.", "r²SCAN relaxation in a fixed cell (90 atoms, 20 k-points, spin-polarised, cell with vacuum, 6 steps): 7.6 min on 32 vCPUs (AMD EPYC).", "HSE06 single point with band energies (18 atoms, 24 k-points, bands at 2 k-points, spin-polarised): 47 s on 16 vCPUs (AMD EPYC).", "r²SCAN single point with band energies (18 atoms, 24 k-points, bands at 1 k-point, spin-polarised): 26 s on 4 vCPUs (AMD EPYC).", "r²SCAN single point with band energies, 5 runs (spin-polarised): from 13 s (18 atoms, 75 k-points, bands at 1 k-point) to 20 min (90 atoms, 42 k-points, bands at 17 k-points, cell with vacuum) on 16 vCPUs (AMD EPYC), summing to 44 min.", "HSE06 single point, 5 runs (spin-polarised, cell with vacuum): from 4.9 min (36 atoms, 9 k-points) to 15 min (54 atoms, 6 k-points) on 16 vCPUs (AMD EPYC), summing to 46 min.", "Together these used 81 vCPU-hours.", "These runs were for 5 cuts of its faces together."]}}